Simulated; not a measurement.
{"material": "amorphous BYO₃ on GaN", "family": "amorphous insulators on GaN and silicon carbide", "design": {"channel": "GaN", "host": "Y", "guest": "B", "share": 0.5, "nitrogen": 0}, "what": "one periodic stack of amorphous BYO₃ and GaN(0001), with two interfaces", "formula": "Ga120Y24B24H18N120O81", "method": "Quenched from the melt with the learned potential PET-MAD, and partly relaxed in r²SCAN with the channel's inner planes held. The barriers use this stack's line-up, HSE06 edges for the channel, and dielectric-dependent PBE0 edges for the vibrating glass. The channel is two mirrored halves, whose backs are capped with hydrogen and face each other across a gap.", "check_against_measurements": {"summary": "Barriers for holes were compared with 18 photoemission values from three groups, mostly of simple oxides on GaN. A change of insulator within one group's values was 0.63 eV off, against 1.03 eV for predicting no change, but among the metal oxides alone it was hardly better than predicting no change. Barriers for electrons failed the same check (1.6 eV off, no better than no change), and oxynitrides, the interface's own dipole and the other properties are unchecked.", "properties": {"barrier for holes": {"bar": "missed, with an error in a change of 0.63 eV, where 0.5 was allowed and predicting no change gives 1.03", "least_change_taken_as_resolved": "0.65 eV"}}, "failed": {"barrier for electrons": "an error in a change of 1.63 eV, against a bar of 0.50 and 1.60 for predicting no change"}}, "known_limit": "Against 12 measured cases on GaN and SiC, ten of this method's conduction edges were within about 0.8 eV, as often high as low. MgO's was about 3 eV too low, and that of an oxide of Al and Ti 1.5 eV too high. So a change in the barrier for electrons between insulators was no better than predicting none.", "caveats": ["By our own rule, a cell is partly crystallised if its cations' strongest Bragg peak is over half a perfect crystal's. Glassy ones have 0.15 to 0.4 of it, and some lie between.", "The hybrid's gaps of these glasses can miss those of real films by about 2 eV either way. Silica's is 9.9 eV against a measured 8.9 (Afanas'ev and Stesmans, 2000), and MgO's barriers on GaN are 2.3 eV for holes and 0.1 for electrons, against a measured 1.2 and 2.8 (Supardan and colleagues, 2019)."], "quench_ps": 13.8, "partly_crystallised": false, "strongest_bragg_peak_of_the_cations": 0.232, "barriers_ev": {"electrons": 2.854, "holes": 1.189}, "r2scan_gap_at_one_k_point_ev": 2.228, "largest_force_left_ev_angstrom": 0.221, "structure_from_learned_potential": {"lattice_angstrom": [[9.567, 5.524, 0.0], [-9.567, 5.524, 0.0], [0.0, 0.0, 46.207]], "sites_fractional": [["Ga", 0.0041, 0.5021, 0.6078], ["Ga", 0.1669, 0.831, 0.6085], ["Ga", 0.0004, 0.9968, 0.6051], ["Ga", 0.1707, 0.3316, 0.6085], ["Ga", 0.338, 0.6693, 0.6091], ["Ga", 0.3303, 0.1615, 0.6085], ["Ga", 0.5049, 0.505, 0.6092], ["Ga", 0.6719, 0.8434, 0.6056], ["Ga", 0.4952, 0.9977, 0.6073], ["Ga", 0.6748, 0.3336, 0.6088], ["Ga", 0.8363, 0.6691, 0.6086], ["Ga", 0.8383, 0.1683, 0.598], ["N", 0.1709, 0.6657, 0.5937], ["N", 0.3317, 0.9994, 0.5929], ["N", 0.1672, 0.1655, 0.5933], ["N", 0.3365, 0.5004, 0.5945], ["N", 0.5012, 0.8344, 0.5933], ["N", 0.5036, 0.3332, 0.5958], ["N", 0.6711, 0.6728, 0.5945], ["N", 0.8384, 0.0026, 0.5905], ["N", 0.668, 0.1652, 0.5932], ["N", 0.8362, 0.5021, 0.5941], ["N", 0.0006, 0.8305, 0.593], ["N", 0.0056, 0.3357, 0.5929], ["Ga", 0.168, 0.6672, 0.5516], ["Ga", 0.3322, 0.9998, 0.5512], ["Ga", 0.1674, 0.167, 0.5511], ["Ga", 0.3343, 0.5007, 0.5519], ["Ga", 0.4992, 0.8329, 0.5511], ["Ga", 0.5, 0.3333, 0.5524], ["Ga", 0.6673, 0.6667, 0.5516], ["Ga", 0.8339, 0.9985, 0.5488], ["Ga", 0.6644, 0.1665, 0.5502], ["Ga", 0.8338, 0.5005, 0.5516], ["Ga", 0.0003, 0.832, 0.5511], ["Ga", 0.0035, 0.3364, 0.5501], ["N", 0.0, 0.5, 0.5372], ["N", 0.1667, 0.8333, 0.5372], ["N", 0.0, 0.0, 0.5372], ["N", 0.1667, 0.3333, 0.5372], ["N", 0.3333, 0.6667, 0.5372], ["N", 0.3333, 0.1667, 0.5372], ["N", 0.5, 0.5, 0.5372], ["N", 0.6667, 0.8333, 0.5372], ["N", 0.5, 0.0, 0.5372], ["N", 0.6667, 0.3333, 0.5372], ["N", 0.8333, 0.6667, 0.5372], ["N", 0.8333, 0.1667, 0.5372], ["Ga", 0.0, 0.5, 0.4948], ["Ga", 0.1667, 0.8333, 0.4948], ["Ga", 0.0, 0.0, 0.4948], ["Ga", 0.1667, 0.3333, 0.4948], ["Ga", 0.3333, 0.6667, 0.4948], ["Ga", 0.3333, 0.1667, 0.4948], ["Ga", 0.5, 0.5, 0.4948], ["Ga", 0.6667, 0.8333, 0.4948], ["Ga", 0.5, 0.0, 0.4948], ["Ga", 0.6667, 0.3333, 0.4948], ["Ga", 0.8333, 0.6667, 0.4948], ["Ga", 0.8333, 0.1667, 0.4948], ["N", 0.1667, 0.6667, 0.481], ["N", 0.3333, 1.0, 0.481], ["N", 0.1667, 0.1667, 0.481], ["N", 0.3333, 0.5, 0.481], ["N", 0.5, 0.8333, 0.481], ["N", 0.5, 0.3333, 0.481], ["N", 0.6667, 0.6667, 0.481], ["N", 0.8333, 1.0, 0.481], ["N", 0.6667, 0.1667, 0.481], ["N", 0.8333, 0.5, 0.481], ["N", 0.0, 0.8333, 0.481], ["N", 1.0, 0.3333, 0.481], ["Ga", 0.1667, 0.6667, 0.4386], ["Ga", 0.3333, 1.0, 0.4386], ["Ga", 0.1667, 0.1667, 0.4386], ["Ga", 0.3333, 0.5, 0.4386], ["Ga", 0.5, 0.8333, 0.4386], ["Ga", 0.5, 0.3333, 0.4386], ["Ga", 0.6667, 0.6667, 0.4386], ["Ga", 0.8333, 1.0, 0.4386], ["Ga", 0.6667, 0.1667, 0.4386], ["Ga", 0.8333, 0.5, 0.4386], ["Ga", 0.0, 0.8333, 0.4386], ["Ga", 1.0, 0.3333, 0.4386], ["N", 0.0, 0.5, 0.4247], ["N", 0.1667, 0.8333, 0.4247], ["N", 0.0, 0.0, 0.4247], ["N", 0.1667, 0.3333, 0.4247], ["N", 0.3333, 0.6667, 0.4247], ["N", 0.3333, 0.1667, 0.4247], ["N", 0.5, 0.5, 0.4247], ["N", 0.6667, 0.8333, 0.4247], ["N", 0.5, 0.0, 0.4247], ["N", 0.6667, 0.3333, 0.4247], ["N", 0.8333, 0.6667, 0.4247], ["N", 0.8333, 0.1667, 0.4247], ["Ga", 0.0, 0.5, 0.3824], ["Ga", 0.1667, 0.8333, 0.3824], ["Ga", 0.0, 0.0, 0.3824], ["Ga", 0.1667, 0.3333, 0.3824], ["Ga", 0.3333, 0.6667, 0.3824], ["Ga", 0.3333, 0.1667, 0.3824], ["Ga", 0.5, 0.5, 0.3824], ["Ga", 0.6667, 0.8333, 0.3824], ["Ga", 0.5, 0.0, 0.3824], ["Ga", 0.6667, 0.3333, 0.3824], ["Ga", 0.8333, 0.6667, 0.3824], ["Ga", 0.8333, 0.1667, 0.3824], ["N", 0.1667, 0.6667, 0.3685], ["N", 0.3333, 1.0, 0.3685], ["N", 0.1667, 0.1667, 0.3685], ["N", 0.3333, 0.5, 0.3685], ["N", 0.5, 0.8333, 0.3685], ["N", 0.5, 0.3333, 0.3685], ["N", 0.6667, 0.6667, 0.3685], ["N", 0.8333, 1.0, 0.3685], ["N", 0.6667, 0.1667, 0.3685], ["N", 0.8333, 0.5, 0.3685], ["N", 0.0, 0.8333, 0.3685], ["N", 1.0, 0.3333, 0.3685], ["H", 0.3333, 1.0, 0.3465], ["H", 0.1667, 0.1667, 0.3465], ["H", 0.3333, 0.5, 0.3465], ["H", 0.5, 0.8333, 0.3465], ["H", 0.6667, 0.6667, 0.3465], ["H", 0.6667, 0.1667, 0.3465], ["H", 0.8333, 0.5, 0.3465], ["H", 0.0, 0.8333, 0.3465], ["H", 1.0, 0.3333, 0.3465], ["Ga", 0.9975, 0.5098, 0.0038], ["Ga", 0.1737, 0.8444, 0.9999], ["Ga", 0.9921, 0.0032, 0.9973], ["Ga", 0.1675, 0.3318, 0.0029], ["Ga", 0.3207, 0.6621, 0.9971], ["Ga", 0.3371, 0.1656, 0.0002], ["Ga", 0.4903, 0.4931, 0.0002], ["Ga", 0.6627, 0.8187, 0.9983], ["Ga", 0.5085, 0.0009, 0.9992], ["Ga", 0.6726, 0.3405, 0.001], ["Ga", 0.8325, 0.6671, 0.0029], ["Ga", 0.8344, 0.171, 0.0012], ["N", 0.1659, 0.6755, 0.0147], ["N", 0.3431, 0.0036, 0.0145], ["N", 0.1654, 0.1616, 0.0131], ["N", 0.3309, 0.5031, 0.0143], ["N", 0.4966, 0.8253, 0.0113], ["N", 0.5007, 0.3328, 0.0137], ["N", 0.6605, 0.6573, 0.0151], ["N", 0.8235, 0.995, 0.0134], ["N", 0.6695, 0.1722, 0.014], ["N", 0.8312, 0.5033, 0.0171], ["N", 0.0012, 0.84, 0.012], ["N", 0.0023, 0.3397, 0.0144], ["Ga", 0.1679, 0.6687, 0.0565], ["Ga", 0.3352, 0.0005, 0.0563], ["Ga", 0.1663, 0.1648, 0.056], ["Ga", 0.3339, 0.5017, 0.0563], ["Ga", 0.4995, 0.8316, 0.0548], ["Ga", 0.5003, 0.3335, 0.0561], ["Ga", 0.6654, 0.6655, 0.0567], ["Ga", 0.8316, 0.9984, 0.0557], ["Ga", 0.6667, 0.1672, 0.0562], ["Ga", 0.8325, 0.5, 0.058], ["Ga", 0.0011, 0.8351, 0.0556], ["Ga", 0.0001, 0.334, 0.0568], ["N", 0.0, 0.5, 0.0701], ["N", 0.1667, 0.8333, 0.0701], ["N", 0.0, 0.0, 0.0701], ["N", 0.1667, 0.3333, 0.0701], ["N", 0.3333, 0.6667, 0.0701], ["N", 0.3333, 0.1667, 0.0701], ["N", 0.5, 0.5, 0.0701], ["N", 0.6667, 0.8333, 0.0701], ["N", 0.5, 0.0, 0.0701], ["N", 0.6667, 0.3333, 0.0701], ["N", 0.8333, 0.6667, 0.0701], ["N", 0.8333, 0.1667, 0.0701], ["Ga", 0.0, 0.5, 0.1124], ["Ga", 0.1667, 0.8333, 0.1124], ["Ga", 0.0, 0.0, 0.1124], ["Ga", 0.1667, 0.3333, 0.1124], ["Ga", 0.3333, 0.6667, 0.1124], ["Ga", 0.3333, 0.1667, 0.1124], ["Ga", 0.5, 0.5, 0.1124], ["Ga", 0.6667, 0.8333, 0.1124], ["Ga", 0.5, 0.0, 0.1124], ["Ga", 0.6667, 0.3333, 0.1124], ["Ga", 0.8333, 0.6667, 0.1124], ["Ga", 0.8333, 0.1667, 0.1124], ["N", 0.1667, 0.6667, 0.1263], ["N", 0.3333, 1.0, 0.1263], ["N", 0.1667, 0.1667, 0.1263], ["N", 0.3333, 0.5, 0.1263], ["N", 0.5, 0.8333, 0.1263], ["N", 0.5, 0.3333, 0.1263], ["N", 0.6667, 0.6667, 0.1263], ["N", 0.8333, 1.0, 0.1263], ["N", 0.6667, 0.1667, 0.1263], ["N", 0.8333, 0.5, 0.1263], ["N", 0.0, 0.8333, 0.1263], ["N", 1.0, 0.3333, 0.1263], ["Ga", 0.1667, 0.6667, 0.1686], ["Ga", 0.3333, 1.0, 0.1686], ["Ga", 0.1667, 0.1667, 0.1686], ["Ga", 0.3333, 0.5, 0.1686], ["Ga", 0.5, 0.8333, 0.1686], ["Ga", 0.5, 0.3333, 0.1686], ["Ga", 0.6667, 0.6667, 0.1686], ["Ga", 0.8333, 1.0, 0.1686], ["Ga", 0.6667, 0.1667, 0.1686], ["Ga", 0.8333, 0.5, 0.1686], ["Ga", 0.0, 0.8333, 0.1686], ["Ga", 1.0, 0.3333, 0.1686], ["N", 0.0, 0.5, 0.1825], ["N", 0.1667, 0.8333, 0.1825], ["N", 0.0, 0.0, 0.1825], ["N", 0.1667, 0.3333, 0.1825], ["N", 0.3333, 0.6667, 0.1825], ["N", 0.3333, 0.1667, 0.1825], ["N", 0.5, 0.5, 0.1825], ["N", 0.6667, 0.8333, 0.1825], ["N", 0.5, 0.0, 0.1825], ["N", 0.6667, 0.3333, 0.1825], ["N", 0.8333, 0.6667, 0.1825], ["N", 0.8333, 0.1667, 0.1825], ["Ga", 0.0, 0.5, 0.2248], ["Ga", 0.1667, 0.8333, 0.2248], ["Ga", 0.0, 0.0, 0.2248], ["Ga", 0.1667, 0.3333, 0.2248], ["Ga", 0.3333, 0.6667, 0.2248], ["Ga", 0.3333, 0.1667, 0.2248], ["Ga", 0.5, 0.5, 0.2248], ["Ga", 0.6667, 0.8333, 0.2248], ["Ga", 0.5, 0.0, 0.2248], ["Ga", 0.6667, 0.3333, 0.2248], ["Ga", 0.8333, 0.6667, 0.2248], ["Ga", 0.8333, 0.1667, 0.2248], ["N", 0.1667, 0.6667, 0.2387], ["N", 0.3333, 1.0, 0.2387], ["N", 0.1667, 0.1667, 0.2387], ["N", 0.3333, 0.5, 0.2387], ["N", 0.5, 0.8333, 0.2387], ["N", 0.5, 0.3333, 0.2387], ["N", 0.6667, 0.6667, 0.2387], ["N", 0.8333, 1.0, 0.2387], ["N", 0.6667, 0.1667, 0.2387], ["N", 0.8333, 0.5, 0.2387], ["N", 0.0, 0.8333, 0.2387], ["N", 1.0, 0.3333, 0.2387], ["H", 0.3333, 1.0, 0.2608], ["H", 0.1667, 0.1667, 0.2608], ["H", 0.3333, 0.5, 0.2608], ["H", 0.5, 0.8333, 0.2608], ["H", 0.6667, 0.6667, 0.2608], ["H", 0.6667, 0.1667, 0.2608], ["H", 0.8333, 0.5, 0.2608], ["H", 0.0, 0.8333, 0.2608], ["H", 1.0, 0.3333, 0.2608], ["Y", 0.4198, 0.9381, 0.7925], ["O", 0.5645, 0.8979, 0.6966], ["O", 0.646, 0.7138, 0.7321], ["B", 0.9375, 0.5408, 0.8449], ["O", 0.0343, 0.4944, 0.7085], ["O", 0.2763, 0.6912, 0.7921], ["O", 0.4977, 0.1308, 0.8158], ["O", 0.4919, 0.0074, 0.6463], ["O", 0.5346, 0.8174, 0.8598], ["Y", 0.062, 0.83, 0.7335], ["O", 0.3633, 0.1543, 0.9602], ["O", 0.1515, 0.3162, 0.7086], ["Y", 0.6383, 0.4127, 0.7997], ["Y", 0.1198, 0.4775, 0.8669], ["Y", 0.9761, 0.3003, 0.7367], ["B", 0.6151, 0.9203, 0.8372], ["O", 0.6499, 0.2313, 0.8972], ["O", 0.8418, 0.6568, 0.6493], ["O", 0.6693, 0.396, 0.7042], ["B", 0.7768, 0.2613, 0.8984], ["B", 0.2983, 0.3879, 0.7067], ["Y", 0.3613, 0.1505, 0.7377], ["Y", 0.1273, 0.1363, 0.6754], ["O", 0.0536, 0.755, 0.9064], ["O", 0.8631, 0.5673, 0.8195], ["O", 0.5684, 0.0202, 0.9616], ["Y", 0.6813, 0.0852, 0.6714], ["O", 0.0219, 0.3529, 0.7809], ["O", 0.4488, 0.4533, 0.7914], ["O", 0.7375, 0.987, 0.9351], ["O", 0.8474, 0.5173, 0.9212], ["O", 0.0948, 0.6355, 0.8393], ["O", 0.359, 0.6727, 0.6493], ["B", 0.3079, 0.0253, 0.9461], ["O", 0.3414, 0.0185, 0.9186], ["O", 0.0056, 0.4815, 0.647], ["O", 0.6066, 0.0714, 0.7643], ["Y", 0.5382, 0.3262, 0.9293], ["O", 0.9015, 0.2864, 0.9013], ["B", 0.8529, 0.7335, 0.674], ["O", 0.9077, 0.5827, 0.8719], ["O", 0.811, 0.6393, 0.9625], ["O", 0.1639, 0.8201, 0.647], ["O", 0.9616, 0.5247, 0.9649], ["O", 0.9401, 0.0092, 0.9592], ["O", 0.2103, 0.5811, 0.7459], ["O", 0.7632, 0.2429, 0.7102], ["B", 0.6443, 0.2073, 0.7708], ["O", 0.9183, 0.4039, 0.841], ["Y", 0.506, 0.6309, 0.8239], ["B", 0.4037, 0.7983, 0.8685], ["O", 0.7264, 0.5735, 0.7609], ["B", 0.849, 0.6916, 0.8203], ["O", 0.9071, 0.7052, 0.6976], ["Y", 0.2559, 0.7726, 0.925], ["O", 0.5448, 0.3758, 0.8431], ["O", 0.9821, 0.9399, 0.76], ["O", 0.5289, 0.5201, 0.649], ["Y", 0.442, 0.1376, 0.8585], ["O", 0.2503, 0.9639, 0.7687], ["O", 0.9657, 0.9756, 0.6443], ["O", 0.0248, 0.6286, 0.7493], ["Y", 0.1099, 0.8225, 0.8611], ["Y", 0.8715, 0.4994, 0.6791], ["O", 0.3132, 0.1576, 0.6485], ["O", 0.9692, 0.8153, 0.8241], ["B", 0.198, 0.3433, 0.8319], ["O", 0.4268, 0.4303, 0.9613], ["O", 0.2227, 0.8987, 0.9611], ["Y", 0.6394, 0.9178, 0.7396], ["B", 0.3283, 0.3295, 0.7901], ["Y", 0.0486, 0.5515, 0.7916], ["B", 0.5985, 0.9518, 0.9406], ["Y", 0.1798, 0.4992, 0.6727], ["O", 0.3567, 0.3044, 0.7046], ["O", 0.296, 0.4565, 0.9217], ["O", 0.225, 0.0299, 0.8439], ["O", 0.7099, 0.0494, 0.8433], ["O", 0.8775, 0.0692, 0.678], ["O", 0.8836, 0.1929, 0.9619], ["Y", 0.5426, 0.7031, 0.6761], ["B", 0.8565, 0.0619, 0.9514], ["O", 0.1639, 0.3209, 0.6481], ["O", 0.6518, 0.7347, 0.961], ["O", 0.3677, 0.526, 0.7002], ["O", 0.1781, 0.3327, 0.9628], ["O", 0.7166, 0.6631, 0.8169], ["Y", 0.4969, 0.6505, 0.9092], ["B", 0.506, 0.4218, 0.8669], ["O", 0.759, 0.2952, 0.7871], ["O", 0.7061, 0.912, 0.6437], ["O", 0.8682, 0.0701, 0.7478], ["O", 0.4966, 0.8442, 0.9253], ["B", 0.6856, 0.6401, 0.746], ["O", 0.2774, 0.485, 0.8349], ["Y", 0.132, 0.0318, 0.8018], ["O", 0.4467, 0.3237, 0.8887], ["B", 0.9299, 0.0245, 0.7677], ["O", 0.2436, 0.2713, 0.815], ["O", 0.5175, 0.1513, 0.7012], ["O", 0.5186, 0.5521, 0.8684], ["B", 0.3089, 0.6857, 0.7634], ["O", 0.7079, 0.385, 0.9616], ["O", 0.7914, 0.815, 0.677], ["B", 0.8367, 0.5123, 0.9513], ["Y", 0.313, 0.9133, 0.6783], ["Y", 0.8778, 0.2105, 0.8164], ["O", 0.9475, 0.0675, 0.796], ["O", 0.6914, 0.3236, 0.6487], ["B", 0.9658, 0.6052, 0.9022], ["O", 0.2534, 0.6285, 0.9599], ["O", 0.3574, 0.8878, 0.8626], ["O", 0.6368, 0.5733, 0.9259], ["O", 0.5712, 0.8572, 0.8106], ["B", 0.6494, 0.2647, 0.7082], ["B", 0.8391, 0.9494, 0.6602], ["B", 0.3041, 0.4089, 0.9483], ["O", 0.0762, 0.5581, 0.9069], ["B", 0.7017, 0.6529, 0.9493], ["O", 0.1949, 0.7438, 0.7109], ["B", 0.12, 0.6182, 0.7279], ["Y", 0.0485, 0.4109, 0.9408], ["O", 0.276, 0.2359, 0.7683], ["Y", 0.5051, 0.3272, 0.6681], ["O", 0.0729, 0.2738, 0.8456], ["O", 0.5625, 0.2606, 0.761], ["O", 0.4311, 0.7932, 0.7545], ["O", 0.3264, 0.6783, 0.8843], ["O", 0.1983, 0.0081, 0.7043]]}, "structure_after_r2scan": {"lattice_angstrom": [[9.567, 5.524, 0.0], [-9.567, 5.524, 0.0], [0.0, 0.0, 46.207]], "sites_fractional": [["Ga", 0.0046, 0.5025, 0.608], ["Ga", 0.1675, 0.833, 0.6084], ["Ga", 0.0004, 0.9975, 0.6052], ["Ga", 0.1699, 0.3309, 0.609], ["Ga", 0.3366, 0.6678, 0.6098], ["Ga", 0.3325, 0.1639, 0.6086], ["Ga", 0.5051, 0.5043, 0.6104], ["Ga", 0.6726, 0.8462, 0.6055], ["Ga", 0.4936, 0.9978, 0.607], ["Ga", 0.6752, 0.3339, 0.6089], ["Ga", 0.836, 0.6694, 0.6077], ["Ga", 0.8375, 0.1662, 0.5987], ["N", 0.1713, 0.6669, 0.5939], ["N", 0.3316, 0.001, 0.5926], ["N", 0.1679, 0.1658, 0.5934], ["N", 0.3367, 0.4999, 0.595], ["N", 0.5, 0.8338, 0.5935], ["N", 0.5053, 0.3349, 0.5957], ["N", 0.6698, 0.6736, 0.5949], ["N", 0.8396, 0.0023, 0.5899], ["N", 0.6679, 0.165, 0.5933], ["N", 0.8367, 0.5022, 0.594], ["N", 0.0006, 0.8316, 0.5929], ["N", 0.0048, 0.3351, 0.5932], ["Ga", 0.1682, 0.6674, 0.5519], ["Ga", 0.3321, 0.0001, 0.5512], ["Ga", 0.1675, 0.1671, 0.5514], ["Ga", 0.3344, 0.5006, 0.5524], ["Ga", 0.4988, 0.8326, 0.5514], ["Ga", 0.5003, 0.3337, 0.5525], ["Ga", 0.6668, 0.6668, 0.5519], ["Ga", 0.8342, 0.9987, 0.5487], ["Ga", 0.6645, 0.1665, 0.5505], ["Ga", 0.8339, 0.5004, 0.5517], ["Ga", 0.0004, 0.8325, 0.5511], ["Ga", 0.0034, 0.3362, 0.5505], ["N", 0.0, 0.5, 0.5372], ["N", 0.1667, 0.8333, 0.5372], ["N", 0.0, 0.0, 0.5372], ["N", 0.1667, 0.3333, 0.5372], ["N", 0.3333, 0.6667, 0.5372], ["N", 0.3333, 0.1667, 0.5372], ["N", 0.5, 0.5, 0.5372], ["N", 0.6667, 0.8333, 0.5372], ["N", 0.5, 0.0, 0.5372], ["N", 0.6667, 0.3333, 0.5372], ["N", 0.8333, 0.6667, 0.5372], ["N", 0.8333, 0.1667, 0.5372], ["Ga", 0.0, 0.5, 0.4948], ["Ga", 0.1667, 0.8333, 0.4948], ["Ga", 0.0, 0.0, 0.4948], ["Ga", 0.1667, 0.3333, 0.4948], ["Ga", 0.3333, 0.6667, 0.4948], ["Ga", 0.3333, 0.1667, 0.4948], ["Ga", 0.5, 0.5, 0.4948], ["Ga", 0.6667, 0.8333, 0.4948], ["Ga", 0.5, 0.0, 0.4948], ["Ga", 0.6667, 0.3333, 0.4948], ["Ga", 0.8333, 0.6667, 0.4948], ["Ga", 0.8333, 0.1667, 0.4948], ["N", 0.1667, 0.6667, 0.481], ["N", 0.3333, 1.0, 0.481], ["N", 0.1667, 0.1667, 0.481], ["N", 0.3333, 0.5, 0.481], ["N", 0.5, 0.8333, 0.481], ["N", 0.5, 0.3333, 0.481], ["N", 0.6667, 0.6667, 0.481], ["N", 0.8333, 1.0, 0.481], ["N", 0.6667, 0.1667, 0.481], ["N", 0.8333, 0.5, 0.481], ["N", 0.0, 0.8333, 0.481], ["N", 1.0, 0.3333, 0.481], ["Ga", 0.1667, 0.6667, 0.4386], ["Ga", 0.3333, 1.0, 0.4386], ["Ga", 0.1667, 0.1667, 0.4386], ["Ga", 0.3333, 0.5, 0.4386], ["Ga", 0.5, 0.8333, 0.4386], ["Ga", 0.5, 0.3333, 0.4386], ["Ga", 0.6667, 0.6667, 0.4386], ["Ga", 0.8333, 1.0, 0.4386], ["Ga", 0.6667, 0.1667, 0.4386], ["Ga", 0.8333, 0.5, 0.4386], ["Ga", 0.0, 0.8333, 0.4386], ["Ga", 1.0, 0.3333, 0.4386], ["N", 0.0, 0.5, 0.4247], ["N", 0.1667, 0.8333, 0.4247], ["N", 0.0, 0.0, 0.4247], ["N", 0.1667, 0.3333, 0.4247], ["N", 0.3333, 0.6667, 0.4247], ["N", 0.3333, 0.1667, 0.4247], ["N", 0.5, 0.5, 0.4247], ["N", 0.6667, 0.8333, 0.4247], ["N", 0.5, 0.0, 0.4247], ["N", 0.6667, 0.3333, 0.4247], ["N", 0.8333, 0.6667, 0.4247], ["N", 0.8333, 0.1667, 0.4247], ["Ga", 0.0, 0.5, 0.3824], ["Ga", 0.1667, 0.8333, 0.3824], ["Ga", 0.0, 0.0, 0.3824], ["Ga", 0.1667, 0.3333, 0.3824], ["Ga", 0.3333, 0.6667, 0.3824], ["Ga", 0.3333, 0.1667, 0.3824], ["Ga", 0.5, 0.5, 0.3824], ["Ga", 0.6667, 0.8333, 0.3824], ["Ga", 0.5, 0.0, 0.3824], ["Ga", 0.6667, 0.3333, 0.3824], ["Ga", 0.8333, 0.6667, 0.3824], ["Ga", 0.8333, 0.1667, 0.3824], ["N", 0.1667, 0.6667, 0.3685], ["N", 0.3333, 1.0, 0.3685], ["N", 0.1667, 0.1667, 0.3685], ["N", 0.3333, 0.5, 0.3685], ["N", 0.5, 0.8333, 0.3685], ["N", 0.5, 0.3333, 0.3685], ["N", 0.6667, 0.6667, 0.3685], ["N", 0.8333, 1.0, 0.3685], ["N", 0.6667, 0.1667, 0.3685], ["N", 0.8333, 0.5, 0.3685], ["N", 0.0, 0.8333, 0.3685], ["N", 1.0, 0.3333, 0.3685], ["H", 0.3333, 1.0, 0.3465], ["H", 0.1667, 0.1667, 0.3465], ["H", 0.3333, 0.5, 0.3465], ["H", 0.5, 0.8333, 0.3465], ["H", 0.6667, 0.6667, 0.3465], ["H", 0.6667, 0.1667, 0.3465], ["H", 0.8333, 0.5, 0.3465], ["H", 0.0, 0.8333, 0.3465], ["H", 1.0, 0.3333, 0.3465], ["Ga", 0.9955, 0.5091, 0.0027], ["Ga", 0.1715, 0.8434, 0.9998], ["Ga", 0.989, 0.0004, 0.9969], ["Ga", 0.1671, 0.3313, 0.0015], ["Ga", 0.3178, 0.6597, 0.9975], ["Ga", 0.3356, 0.1635, 0.9983], ["Ga", 0.4893, 0.4921, 0.0], ["Ga", 0.6602, 0.8163, 0.9988], ["Ga", 0.5062, 0.9978, 0.999], ["Ga", 0.669, 0.338, 0.0004], ["Ga", 0.8293, 0.6647, 0.0021], ["Ga", 0.8328, 0.1685, 0.001], ["N", 0.1626, 0.6742, 0.0147], ["N", 0.3416, 0.0031, 0.014], ["N", 0.164, 0.1603, 0.0121], ["N", 0.3295, 0.5008, 0.0142], ["N", 0.4946, 0.8234, 0.0117], ["N", 0.4974, 0.3299, 0.0134], ["N", 0.6593, 0.6552, 0.0153], ["N", 0.8223, 0.9938, 0.0136], ["N", 0.6678, 0.1702, 0.0135], ["N", 0.8288, 0.5013, 0.0165], ["N", 0.9981, 0.8376, 0.0118], ["N", 0.0015, 0.3387, 0.0135], ["Ga", 0.1671, 0.6684, 0.0563], ["Ga", 0.3351, 0.0009, 0.0559], ["Ga", 0.1664, 0.1648, 0.0553], ["Ga", 0.3335, 0.5013, 0.0561], ["Ga", 0.4991, 0.8314, 0.0549], ["Ga", 0.4996, 0.3328, 0.0558], ["Ga", 0.6653, 0.6651, 0.0568], ["Ga", 0.8316, 0.9984, 0.0558], ["Ga", 0.6664, 0.1671, 0.0559], ["Ga", 0.8323, 0.5, 0.0575], ["Ga", 0.0003, 0.8346, 0.0553], ["Ga", 0.0004, 0.3343, 0.0562], ["N", 0.0, 0.5, 0.0701], ["N", 0.1667, 0.8333, 0.0701], ["N", 0.0, 0.0, 0.0701], ["N", 0.1667, 0.3333, 0.0701], ["N", 0.3333, 0.6667, 0.0701], ["N", 0.3333, 0.1667, 0.0701], ["N", 0.5, 0.5, 0.0701], ["N", 0.6667, 0.8333, 0.0701], ["N", 0.5, 0.0, 0.0701], ["N", 0.6667, 0.3333, 0.0701], ["N", 0.8333, 0.6667, 0.0701], ["N", 0.8333, 0.1667, 0.0701], ["Ga", 0.0, 0.5, 0.1124], ["Ga", 0.1667, 0.8333, 0.1124], ["Ga", 0.0, 0.0, 0.1124], ["Ga", 0.1667, 0.3333, 0.1124], ["Ga", 0.3333, 0.6667, 0.1124], ["Ga", 0.3333, 0.1667, 0.1124], ["Ga", 0.5, 0.5, 0.1124], ["Ga", 0.6667, 0.8333, 0.1124], ["Ga", 0.5, 0.0, 0.1124], ["Ga", 0.6667, 0.3333, 0.1124], ["Ga", 0.8333, 0.6667, 0.1124], ["Ga", 0.8333, 0.1667, 0.1124], ["N", 0.1667, 0.6667, 0.1263], ["N", 0.3333, 1.0, 0.1263], ["N", 0.1667, 0.1667, 0.1263], ["N", 0.3333, 0.5, 0.1263], ["N", 0.5, 0.8333, 0.1263], ["N", 0.5, 0.3333, 0.1263], ["N", 0.6667, 0.6667, 0.1263], ["N", 0.8333, 1.0, 0.1263], ["N", 0.6667, 0.1667, 0.1263], ["N", 0.8333, 0.5, 0.1263], ["N", 0.0, 0.8333, 0.1263], ["N", 1.0, 0.3333, 0.1263], ["Ga", 0.1667, 0.6667, 0.1686], ["Ga", 0.3333, 1.0, 0.1686], ["Ga", 0.1667, 0.1667, 0.1686], ["Ga", 0.3333, 0.5, 0.1686], ["Ga", 0.5, 0.8333, 0.1686], ["Ga", 0.5, 0.3333, 0.1686], ["Ga", 0.6667, 0.6667, 0.1686], ["Ga", 0.8333, 1.0, 0.1686], ["Ga", 0.6667, 0.1667, 0.1686], ["Ga", 0.8333, 0.5, 0.1686], ["Ga", 0.0, 0.8333, 0.1686], ["Ga", 1.0, 0.3333, 0.1686], ["N", 0.0, 0.5, 0.1825], ["N", 0.1667, 0.8333, 0.1825], ["N", 0.0, 0.0, 0.1825], ["N", 0.1667, 0.3333, 0.1825], ["N", 0.3333, 0.6667, 0.1825], ["N", 0.3333, 0.1667, 0.1825], ["N", 0.5, 0.5, 0.1825], ["N", 0.6667, 0.8333, 0.1825], ["N", 0.5, 0.0, 0.1825], ["N", 0.6667, 0.3333, 0.1825], ["N", 0.8333, 0.6667, 0.1825], ["N", 0.8333, 0.1667, 0.1825], ["Ga", 0.0, 0.5, 0.2248], ["Ga", 0.1667, 0.8333, 0.2248], ["Ga", 0.0, 0.0, 0.2248], ["Ga", 0.1667, 0.3333, 0.2248], ["Ga", 0.3333, 0.6667, 0.2248], ["Ga", 0.3333, 0.1667, 0.2248], ["Ga", 0.5, 0.5, 0.2248], ["Ga", 0.6667, 0.8333, 0.2248], ["Ga", 0.5, 0.0, 0.2248], ["Ga", 0.6667, 0.3333, 0.2248], ["Ga", 0.8333, 0.6667, 0.2248], ["Ga", 0.8333, 0.1667, 0.2248], ["N", 0.1667, 0.6667, 0.2387], ["N", 0.3333, 1.0, 0.2387], ["N", 0.1667, 0.1667, 0.2387], ["N", 0.3333, 0.5, 0.2387], ["N", 0.5, 0.8333, 0.2387], ["N", 0.5, 0.3333, 0.2387], ["N", 0.6667, 0.6667, 0.2387], ["N", 0.8333, 1.0, 0.2387], ["N", 0.6667, 0.1667, 0.2387], ["N", 0.8333, 0.5, 0.2387], ["N", 0.0, 0.8333, 0.2387], ["N", 1.0, 0.3333, 0.2387], ["H", 0.3333, 1.0, 0.2608], ["H", 0.1667, 0.1667, 0.2608], ["H", 0.3333, 0.5, 0.2608], ["H", 0.5, 0.8333, 0.2608], ["H", 0.6667, 0.6667, 0.2608], ["H", 0.6667, 0.1667, 0.2608], ["H", 0.8333, 0.5, 0.2608], ["H", 0.0, 0.8333, 0.2608], ["H", 1.0, 0.3333, 0.2608], ["Y", 0.3822, 0.9105, 0.7945], ["O", 0.5393, 0.8929, 0.6937], ["O", 0.6311, 0.7337, 0.7279], ["B", 0.9368, 0.5504, 0.8404], ["O", 0.0093, 0.4598, 0.7091], ["O", 0.2819, 0.6594, 0.791], ["O", 0.3825, 0.0945, 0.8098], ["O", 0.4831, 0.0086, 0.6457], ["O", 0.5209, 0.814, 0.8582], ["Y", 0.0455, 0.8198, 0.7341], ["O", 0.3588, 0.1481, 0.9578], ["O", 0.1513, 0.3022, 0.7086], ["Y", 0.638, 0.4393, 0.7953], ["Y", 0.104, 0.4859, 0.8647], ["Y", 0.9593, 0.2637, 0.7339], ["B", 0.6004, 0.9208, 0.8359], ["O", 0.6301, 0.2219, 0.8979], ["O", 0.8422, 0.6591, 0.648], ["O", 0.6894, 0.3785, 0.7047], ["B", 0.7562, 0.2494, 0.899], ["B", 0.2983, 0.3769, 0.7078], ["Y", 0.3526, 0.1289, 0.7404], ["Y", 0.1348, 0.1309, 0.6752], ["O", 0.0401, 0.7404, 0.9069], ["O", 0.8531, 0.5763, 0.8179], ["O", 0.5552, 0.0059, 0.9609], ["Y", 0.6727, 0.0836, 0.6698], ["O", 0.9798, 0.332, 0.7769], ["O", 0.432, 0.4518, 0.7889], ["O", 0.7277, 0.9768, 0.9344], ["O", 0.8336, 0.507, 0.92], ["O", 0.0903, 0.6532, 0.835], ["O", 0.3513, 0.6675, 0.65], ["B", 0.298, 0.0162, 0.9444], ["O", 0.3204, 0.9991, 0.9166], ["O", 0.0109, 0.4879, 0.6471], ["O", 0.5502, 0.063, 0.7655], ["Y", 0.5333, 0.3332, 0.9271], ["O", 0.8812, 0.2752, 0.9007], ["B", 0.8419, 0.7342, 0.672], ["O", 0.908, 0.5675, 0.8703], ["O", 0.8023, 0.6336, 0.9615], ["O", 0.1631, 0.8322, 0.6468], ["O", 0.9503, 0.5142, 0.9637], ["O", 0.931, 0.9996, 0.9589], ["O", 0.1955, 0.5673, 0.7447], ["O", 0.7326, 0.1882, 0.7166], ["B", 0.6074, 0.2011, 0.7741], ["O", 0.9272, 0.4178, 0.8332], ["Y", 0.4866, 0.6319, 0.8199], ["B", 0.39, 0.8035, 0.8641], ["O", 0.7193, 0.597, 0.7557], ["B", 0.8379, 0.6999, 0.8196], ["O", 0.8888, 0.7077, 0.6969], ["Y", 0.244, 0.7598, 0.9262], ["O", 0.5377, 0.3717, 0.8384], ["O", 0.9704, 0.9295, 0.762], ["O", 0.5283, 0.5161, 0.6503], ["Y", 0.4156, 0.1359, 0.855], ["O", 0.221, 0.9272, 0.7667], ["O", 0.9662, 0.9865, 0.6445], ["O", 0.0086, 0.6137, 0.7475], ["Y", 0.0936, 0.8247, 0.8631], ["Y", 0.8787, 0.5116, 0.6787], ["O", 0.3202, 0.1685, 0.6484], ["O", 0.954, 0.8205, 0.8268], ["B", 0.1868, 0.343, 0.8326], ["O", 0.4275, 0.4289, 0.9612], ["O", 0.2148, 0.8928, 0.9608], ["Y", 0.6175, 0.9413, 0.7377], ["B", 0.315, 0.3236, 0.7893], ["Y", 0.0481, 0.5409, 0.789], ["B", 0.588, 0.9405, 0.9398], ["Y", 0.1739, 0.4902, 0.6745], ["O", 0.3607, 0.2967, 0.7068], ["O", 0.3086, 0.4671, 0.9209], ["O", 0.1941, 0.0365, 0.8514], ["O", 0.6855, 0.0522, 0.8425], ["O", 0.8713, 0.0674, 0.6805], ["O", 0.8746, 0.1829, 0.9614], ["Y", 0.5325, 0.6976, 0.678], ["B", 0.8463, 0.0508, 0.9511], ["O", 0.1601, 0.3177, 0.6485], ["O", 0.6481, 0.7345, 0.9618], ["O", 0.3645, 0.5152, 0.7011], ["O", 0.1799, 0.3362, 0.9612], ["O", 0.7059, 0.6704, 0.8132], ["Y", 0.4956, 0.6546, 0.9038], ["B", 0.5066, 0.4243, 0.8624], ["O", 0.7034, 0.265, 0.7953], ["O", 0.7148, 0.939, 0.6417], ["O", 0.8374, 0.0431, 0.7521], ["O", 0.4873, 0.8354, 0.9236], ["B", 0.6762, 0.6645, 0.7417], ["O", 0.2693, 0.4843, 0.8365], ["Y", 0.1379, 0.032, 0.804], ["O", 0.4503, 0.3312, 0.8852], ["B", 0.9137, 0.008, 0.7711], ["O", 0.2303, 0.2725, 0.8145], ["O", 0.5074, 0.1431, 0.7024], ["O", 0.5206, 0.5555, 0.8634], ["B", 0.3015, 0.6711, 0.7611], ["O", 0.6959, 0.38, 0.9608], ["O", 0.776, 0.8123, 0.6725], ["B", 0.8255, 0.5048, 0.9504], ["Y", 0.3095, 0.8967, 0.679], ["Y", 0.864, 0.2035, 0.8158], ["O", 0.9439, 0.0637, 0.7983], ["O", 0.6943, 0.3232, 0.6487], ["B", 0.9568, 0.5928, 0.902], ["O", 0.2428, 0.62, 0.961], ["O", 0.3543, 0.8931, 0.8519], ["O", 0.6328, 0.5835, 0.9241], ["O", 0.5616, 0.8609, 0.809], ["B", 0.6436, 0.2424, 0.7111], ["B", 0.8374, 0.9584, 0.6599], ["B", 0.3089, 0.4158, 0.9476], ["O", 0.0658, 0.5453, 0.9076], ["B", 0.6959, 0.655, 0.9487], ["O", 0.163, 0.7053, 0.7057], ["B", 0.0965, 0.5932, 0.7264], ["Y", 0.0349, 0.3964, 0.9403], ["O", 0.2652, 0.2234, 0.7686], ["Y", 0.5099, 0.3242, 0.6706], ["O", 0.06, 0.2773, 0.8455], ["O", 0.5603, 0.2792, 0.7597], ["O", 0.4093, 0.7911, 0.7515], ["O", 0.3057, 0.6936, 0.8815], ["O", 0.194, 0.9952, 0.7051]]}, "definitions": "The barrier for holes is the channel's valence edge less the insulator's, and that for electrons is the insulator's conduction edge less the channel's. By our own rule, the glass's valence edge passes over one filled level for every 20 anions, which in oxides usually puts it 0.2 to 0.7 eV under the highest, and with nitrogen can put it further. Its conduction edge passes over up to as many empty levels that are spread over fewer than ten atoms.", "run_times": ["r²SCAN and HSE06 on the channel's crystal (4 atoms): 11 s on 16 vCPUs (Intel Xeon).", "melt, quench and vibrations of the glass with PET-MAD, 6 runs (110 atoms): 955 to 2,350 s each on 4 vCPUs (AMD EPYC, Intel Xeon).", "r²SCAN relaxation of the glass in the DFT code, 6 runs (110 atoms): 108 to 601 s each on 16 vCPUs (AMD EPYC, Intel Xeon).", "levels of the glass in the DFT code, once with HSE06 and twice with dielectric-dependent PBE0, 6 runs (110 atoms): 161 to 484 s each on 16 vCPUs (AMD EPYC, Intel Xeon).", "melt and quench of the insulator on the channel with PET-MAD, 10 runs (297 atoms): 706 to 1,628 s each on 16 vCPUs (AMD EPYC, Intel Xeon).", "r²SCAN relaxation of the stack in the DFT code, 10 runs (387 atoms): 352 to 535 s each on 16 vCPUs (AMD EPYC, Intel Xeon)."]}